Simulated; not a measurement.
{"formula": "Ba2Si5N8", "space_group": "Pmn2_1", "property": "point defect", "of": {"defect": "N on Si's site", "site": ["Si", "2a", 0, 0.9475, 0.6903]}, "method": {"name": "HSE06 supercell at one k-point, with the atoms held where r²SCAN left them after a search in PBEsol, and corrected for its size", "program": "VASP 6.6.1, with our DFT code for the band gap and the permittivities, and pydefect 0.10.1 for the correction"}, "notes": ["Only the nearest neighbours are listed, so longer bonds may be left out.", "The remaining notes are on the crystal's structure and ground state.", "The gap in r²SCAN is typically 20 to 30% too narrow, by our tests."], "caution": "Some of these results are doubtful; see the notes after them.", "structure": {"cell": {"a": 5.784, "b": 6.968, "c": 9.387}, "sites": [["Ba", "2a", 0, 0.1201, 0], ["Ba", "2a", 0, 0.1442, 0.3676], ["Si", "2a", 0, 0.5804, 0.9072], ["Si", "2a", 0, 0.6001, 0.4712], ["Si", "2a", 0, 0.9475, 0.6903], ["Si", "4b", 0.2493, 0.6639, 0.1887], ["N", "2a", 0, 0.4235, 0.6031], ["N", "2a", 0, 0.5818, 0.0973], ["N", "2a", 0, 0.8014, 0.8386], ["N", "2a", 0, 0.8242, 0.5327], ["N", "4b", 0.2383, 0.0947, 0.6982], ["N", "4b", 0.2469, 0.554, 0.3611]], "relaxed_in": "r²SCAN", "starting_structure": "a calculated one from the Materials Project"}, "values": {"host_band_gap_eV": 4.13, "stable_charges": [1, 0, -1], "further_charges_may_be_stable": true, "transition_levels": [{"charges": "+1/0", "above_valence_band_eV": 1.06, "below_conduction_band_eV": 3.07}, {"charges": "0/-1", "above_valence_band_eV": 3.11, "below_conduction_band_eV": 1.02}]}, "ground_state": {"method": "r²SCAN", "program": "our DFT code", "energy_above_hull_meV_per_atom": 0, "magnetic_order": "none"}, "notes_on_the_results": {"notes": ["Charges from +1 to −1 were calculated, in a supercell of 120 atoms whose images lie 11.7 Å apart. There, at one mean-value k-point, away from Γ, VASP relaxed 13 defect structures with PBEsol, and then, with r²SCAN, the best at each charge that the defect held. A relaxation stops, often at its first step in the second functional, once it is predicted to gain under 4 meV more in the first or 8 meV in the second, and that gain is counted. One that runs out of steps may have up to 50 meV left. The size correction (after Kumagai and Oba) uses a static permittivity of 10.2 to 12.2 by axis. Of three sites it is on the one that is lowest at a charge of +1, by 0.10 and 0.59 eV in PBEsol. Its other charges were started only there, and on another site its levels may differ. Of the four sites that Si has, only three were calculated.", "VASP then ran HSE06 on three of the defect's structures and on the perfect cell, with the atoms held. Those are the states that were stable in r²SCAN or might become so, and the hybrid hasn't tested any other charge. The valence-band top is the perfect cell's highest level, moved by r²SCAN's step from its k-point to the true top, and the gap of 4.1 eV is HSE06's by our DFT code.", "As the Fermi level rises through the gap, the defect's charge seems to go from +1 to 0, then −1. (+1/0) lies 1.06 eV above the valence-band top and 3.07 eV below the conduction-band bottom. (0/−1) lies 3.11 eV above the valence-band top and 1.02 eV below the conduction-band bottom.", "Counting from the valence-band top, the study from r²SCAN's energies, in the same gap, has (+1/0) at 1.05 eV; (0/−1) at 3.11 eV.", "At a charge of +1, it has 4 N at 1.48 to 1.57 Å, where Si had 4 N at 1.72 Å. At a charge of 0, with one unpaired electron and 59% of the atoms' spin on one N, it has 3 N at 1.39 Å, where Si had 4 N at 1.72 Å (of which 1 N is now 2.65 Å away), and lies 0.7 Å off the site. At a charge of −1, it has 3 N at 1.47 to 1.55 Å, where Si had 4 N at 1.72 Å (of which 1 N is now 2.95 Å away), and lies 1.0 Å off the site.", "The study in r²SCAN has these doubts, which the hybrid hasn't tested. A separate search, for the crystal's doping limits, found this defect lower, with a formation energy at the valence-band top of 5.17 eV at a charge of +4, 5.87 eV at +3, 6.96 eV at +2, 9.56 eV at −1, 11.51 eV at −2, 15.55 eV at −3, 19.66 eV at −4 and 24.58 eV at −5, though perhaps on another site. So a stable charge or a level may be missing or wrong here.", "HSE06 often makes so wide a gap too narrow, by a few tenths of an eV or, in the widest, by over 2 eV, so levels may lie further from one edge or both than is given, and one just inside the true gap may be missed."], "on_the_method": {"known_error": "This sort of defect wasn't checked systematically, but donors' levels deeper than 0.1 eV were 0.3 eV from measured ones on average, and anion vacancies' 0.5 eV."}}, "run_times": {"this_property": ["Our DFT code, r²SCAN single point (30 atoms, 24 k-points): 14 s on 4 vCPUs (AMD EPYC).", "Our DFT code, HSE06 single point with band energies (30 atoms, 18 k-points, bands at 2 k-points): 1.9 min on 16 vCPUs (AMD EPYC).", "Our DFT code, r²SCAN single point with band energies (30 atoms, 75 k-points, bands at 4 k-points): 9 s on 16 vCPUs (AMD EPYC).", "Our DFT code, r²SCAN DFPT Γ-point phonons, permittivity and Born charges with their ground state (30 atoms, 24 k-points, further k-points of its own for the field's response): 82 s on 16 vCPUs (AMD EPYC).", "pydefect, finite-size charge corrections, 14 runs: 2 to 4 s each on 4 vCPUs, summing to 37 s.", "Its runs, timed or not, include those on the perfect crystal, and the semilocal search for the defect's structures."]}}